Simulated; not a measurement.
{"material": "LaYO₃/LaLuO₃ on LaLuO₃(001)", "family": "junctions of perovskite oxides", "design": {"substrate": "LaLuO3", "face": "001", "first": "LaYO3", "second": "LaLuO3"}, "junction": "LaYO₃/LaLuO₃ on LaLuO₃(001)", "structure": "perovskite", "substrate": "LaLuO₃", "face": "(001)", "method": {"program": "dft", "version": "0.2.0 for most permittivities and relaxations of superlattices", "settings": "PAW at 520 eV. Each layer is relaxed in r²SCAN as a strained bulk crystal. Its band edges are those of a dielectric-dependent hybrid, which is PBE0 with its share of exact exchange set once to the inverse of the layer's electronic permittivity in r²SCAN. r²SCAN adds the shifts from a finer k-mesh and from spin–orbit coupling. The potentials at the atoms of an r²SCAN superlattice line up the two layers, whose middles are held while the interfaces relax, and the barriers are the mean of its two interfaces'."}, "check_against_measurements": {"summary": "The barrier for holes was compared with five measured junctions (Schafranek et al., 2011; Treske et al., 2015; Baniecki et al., 2017; Kim et al., 2019; Hoffmann et al., 2026), which are too few for a verdict. Two of the five are photoemission values that their authors think 0.3 and 0.4 eV too small, and two more junctions were left out since laboratories disagree. Its mean error was 0.58 eV in a value, more than the measured values' mean size of 0.34 eV, and 0.43 eV in a change between two junctions, which beats predicting no change (0.73 eV) only through one of the five. Two barriers calculated as 1.1 eV were measured as 0.16 and 0.30 eV, and one calculated as −0.54 eV as 0.15 eV. HSE06, which hadn't been chosen beforehand, did better on the same five, with 0.37 eV in a value and 0.16 eV in a change. The barrier for electrons did worse than predicting no change, with a mean error of 1.2 eV on six junctions, whose values were derived from valence offsets and gaps, or from tunnelling fits that their authors call underestimates (Kim et al., 2017 and 2019; Cho et al., 2021). Alloys and the gaps are unchecked.", "properties": {"barrier for holes": {"bar": "missed, with too few cases, an error in a change of 0.43 eV, against a bar of 0.35 and 0.73 for predicting no change, and an error in a value of 0.58 eV, against a bar of 0.17", "least_change_taken_as_resolved": "0.75 eV"}}, "failed": {"barrier for electrons": "an error in a change of 0.83 eV, against a bar of 0.13 and 0.27 for predicting no change"}}, "warnings": "An alloy is one small ordered cell, the interfaces are undoped, and the atoms don't vibrate. Whether a layer could be grown, or would relax its strain, separate or take another structure, is untested. Each bulk layer keeps a centre of inversion, so a ferroelectric is calculated unpolarised. The superlattice's free planes can polarise. In five junctions with a titanate, barring their moves in the plane changed the r²SCAN line-up by up to 0.05 eV. Relaxed in the DFT code's r²SCAN, eleven alloys' lattice constants lay from 0.1% below to 0.8% above the interpolated ones, so an alloy's strains can be out by that much. Two B cations in equal amounts are in rock-salt order, whose gap may be far from a random alloy's. The layers share an AO plane at one interface and a BO₂ plane at the other, and the barriers are the mean of the two. Those planes leave no charge even where the cations' valences differ, so any electron gas is left out.", "definitions": "The barrier for electrons is the second layer's conduction edge less the first's, and that for holes is the first's valence edge less the second's. Of the four methods, the last is the result, and the only one that the check against measurements speaks of. The substrate only sets the lattice in the plane. Strain is positive under tension, against a lattice that in an alloy is interpolated linearly between calculated ones.", "barriers_from_the_first_layer_into_the_second_eV": {"r²SCAN": {"electrons": -0.003, "holes": -0.395}, "HSE06": {"electrons": 0.082, "holes": -0.161}, "dielectric-dependent hybrid": {"electrons": 0.069, "holes": -0.212}, "that hybrid with spin–orbit coupling": {"electrons": 0.068, "holes": -0.418}}, "calculated_alignment": "between straddling and staggered, as one barrier is under 0.1 eV", "layers": [{"material": "LaYO₃", "is_an_ordered_model_of_an_alloy": false, "strains_along_the_cell_vectors_in_the_plane_percent": [-1.42, -1.42], "principal_strains_in_the_plane_percent": [-1.42, -1.42], "strain_along_the_growth_percent": 1.78, "mean_bonds_A": {"Y–O": 2.255}, "mean_B_O_B_angles_degrees": {"in the plane": 139.9, "across the plane": 138.2}, "electronic_permittivity_r2scan": 4.25, "share_of_exact_exchange": 0.235, "orbitals_of_the_edges_r2scan": {"valence": {"O 2p": 0.929, "Y 4p": 0.008, "Y 4d": 0.005, "La 5p": 0.026, "La 5d": 0.018, "La 4f": 0.008}, "conduction": {"O 2p": 0.02, "Y 4d": 0.372, "La 5d": 0.119, "La 4f": 0.489}}, "gap_eV": {"r²SCAN": 4.985, "HSE06": 6.319, "dielectric-dependent hybrid": 6.911, "that hybrid with spin–orbit coupling": 6.912}, "structure_before_relaxing_A": {"symbols": ["O", "O", "O", "O", "O", "O", "O", "O", "O", "O", "O", "O", "Y", "Y", "Y", "Y", "La", "La", "La", "La"], "cell": [[5.915, 0.0, 0.0], [0.0, 5.915, 0.0], [0.0, 0.0, 8.558959]], "positions": [[1.330875, 1.626625, -0.213956], [4.288375, 1.330875, 0.213956], [1.626625, 4.584125, -0.213956], [4.584125, 4.288375, 0.213956], [0.295775, 0.0, 2.13974], [2.661725, 2.9575, 2.13974], [1.330875, 1.626625, 4.493435], [4.288375, 1.330875, 4.065523], [1.626625, 4.584125, 4.493435], [4.584125, 4.288375, 4.065523], [-0.295775, 0.0, 6.419219], [3.253275, 2.9575, 6.419219], [0.0, 0.0, 0.0], [2.9575, 2.9575, 0.0], [0.0, 0.0, 4.279479], [2.9575, 2.9575, 4.279479], [2.9575, 0.0, 2.13974], [0.0, 2.9575, 2.13974], [2.9575, 0.0, 6.419219], [0.0, 2.9575, 6.419219]]}, "structure_after_relaxing_A": {"symbols": ["O", "O", "O", "O", "O", "O", "O", "O", "O", "O", "O", "O", "Y", "Y", "Y", "Y", "La", "La", "La", "La"], "cell": [[5.915, 0.0, 0.0], [0.0, 5.915, 0.0], [0.0, 0.0, 8.637298]], "positions": [[1.161178, 1.799209, 8.021935], [4.118678, 1.158291, 0.615363], [1.796322, 4.756709, 8.021935], [4.753822, 4.115791, 0.615363], [0.756871, 0.329585, 2.159325], [2.200629, 3.287085, 2.159325], [1.161178, 1.799209, 4.934012], [4.118678, 1.158291, 3.703286], [1.796322, 4.756709, 4.934012], [4.753822, 4.115791, 3.703286], [5.158129, -0.329585, 6.477974], [3.714371, 2.627915, 6.477974], [0.0, -0.0, 0.0], [2.9575, 2.9575, 0.0], [0.0, -0.0, 4.318649], [2.9575, 2.9575, 4.318649], [3.055539, -0.268773, 2.159325], [-0.098039, 2.688727, 2.159325], [2.859461, 0.268773, 6.477974], [0.098039, 3.226273, 6.477974]]}}, {"material": "LaLuO₃", "is_an_ordered_model_of_an_alloy": false, "strains_along_the_cell_vectors_in_the_plane_percent": [0.0, 0.0], "principal_strains_in_the_plane_percent": [0.0, 0.0], "strain_along_the_growth_percent": 0.03, "mean_bonds_A": {"Lu–O": 2.211}, "warning": "The spin–orbit shift of a valence edge with Lu 4f in it is r²SCAN's, and is too large. In LaLuO₃ the DFT code gives 0.21 eV in r²SCAN, and 0.04 eV in the hybrid itself.", "mean_B_O_B_angles_degrees": {"in the plane": 143.3, "across the plane": 139.9}, "electronic_permittivity_r2scan": 4.36, "share_of_exact_exchange": 0.229, "orbitals_of_the_edges_r2scan": {"valence": {"O 2p": 0.685, "Lu 5p": 0.006, "Lu 4f": 0.269, "La 5p": 0.005, "La 5d": 0.026, "La 4f": 0.008}, "conduction": {"O 2p": 0.017, "Lu 5d": 0.306, "La 5d": 0.125, "La 4f": 0.551}}, "gap_eV": {"r²SCAN": 4.587, "HSE06": 6.241, "dielectric-dependent hybrid": 6.767, "that hybrid with spin–orbit coupling": 6.562}, "structure_before_relaxing_A": {"symbols": ["O", "O", "O", "O", "O", "O", "O", "O", "O", "O", "O", "O", "Lu", "Lu", "Lu", "Lu", "La", "La", "La", "La"], "cell": [[5.915, 0.0, 0.0], [0.0, 5.915, 0.0], [0.0, 0.0, 8.365]], "positions": [[1.330875, 1.626625, -0.209127], [4.288375, 1.330875, 0.209127], [1.626625, 4.584125, -0.209127], [4.584125, 4.288375, 0.209127], [0.295747, 0.0, 2.09125], [2.661753, 2.9575, 2.09125], [1.330875, 1.626625, 4.391627], [4.288375, 1.330875, 3.973373], [1.626625, 4.584125, 4.391627], [4.584125, 4.288375, 3.973373], [-0.295747, 0.0, 6.27375], [3.253247, 2.9575, 6.27375], [0.0, 0.0, 0.0], [2.9575, 2.9575, 0.0], [0.0, 0.0, 4.1825], [2.9575, 2.9575, 4.1825], [2.9575, 0.0, 2.09125], [0.0, 2.9575, 2.09125], [2.9575, 0.0, 6.27375], [0.0, 2.9575, 6.27375]]}, "structure_after_relaxing_A": {"symbols": ["O", "O", "O", "O", "O", "O", "O", "O", "O", "O", "O", "O", "Lu", "Lu", "Lu", "Lu", "La", "La", "La", "La"], "cell": [[5.915, 0.0, 0.0], [0.0, 5.915, 0.0], [0.0, 0.0, 8.367468]], "positions": [[1.164442, 1.797795, 7.836551], [4.121942, 1.159705, 0.530917], [1.793058, 4.755295, 7.836551], [4.750558, 4.117205, 0.530917], [0.707586, 0.289029, 2.091867], [2.249914, 3.246529, 2.091867], [1.164442, 1.797795, 4.714651], [4.121942, 1.159705, 3.652817], [1.793058, 4.755295, 4.714651], [4.750558, 4.117205, 3.652817], [5.207414, -0.289029, 6.275601], [3.665086, 2.668471, 6.275601], [0.0, 0.0, -0.0], [2.9575, 2.9575, -0.0], [0.0, 0.0, 4.183734], [2.9575, 2.9575, 4.183734], [3.028921, -0.263099, 2.091867], [-0.071421, 2.694401, 2.091867], [2.886079, 0.263099, 6.275601], [0.071421, 3.220599, 6.275601]]}}], "superlattice": {"thicknesses_A": {"LaLuO₃": 23.0, "LaYO₃": 28.1}, "atoms_held": [1, 3, 6, 8, 11, 14, 17, 20, 23, 26, 29, 31, 34, 36, 39, 42, 45, 48, 51, 53, 56, 59, 63, 66, 70, 73, 76, 79, 82, 85, 89, 92, 95, 98, 102, 105, 108, 111, 115, 118], "structure_before_relaxing_A": {"symbols": ["O", "O", "O", "O", "O", "O", "O", "O", "O", "O", "O", "O", "O", "O", "O", "O", "O", "O", "O", "O", "O", "O", "O", "O", "O", "O", "O", "O", "O", "O", "O", "O", "O", "Lu", "Lu", "Lu", "Lu", "Lu", "Lu", "Lu", "Lu", "Lu", "Lu", "Lu", "La", "La", "La", "La", "La", "La", "La", "La", "La", "La", "La", "O", "O", "O", "O", "O", "O", "O", "O", "O", "O", "O", "O", "O", "O", "O", "O", "O", "O", "O", "O", "O", "O", "O", "O", "O", "O", "O", "O", "O", "O", "O", "O", "O", "O", "O", "O", "O", "O", "O", "Y", "Y", "Y", "Y", "Y", "Y", "Y", "Y", "Y", "Y", "Y", "Y", "Y", "La", "La", "La", "La", "La", "La", "La", "La", "La", "La", "La", "La", "La"], "cell": [[5.915, 0.0, 0.0], [0.0, 5.915, 0.0], [0.0, 0.0, 51.081756]], "positions": [[1.164442, 1.797795, 50.550839], [1.164442, 1.797795, 7.836551], [1.164442, 1.797795, 16.204019], [4.121942, 1.159705, 8.898385], [4.121942, 1.159705, 17.265853], [1.793058, 4.755295, 50.550839], [1.793058, 4.755295, 7.836551], [1.793058, 4.755295, 16.204019], [4.750558, 4.117205, 8.898385], [4.750558, 4.117205, 17.265853], [0.707586, 0.289029, 2.091867], [0.707586, 0.289029, 10.459335], [0.707586, 0.289029, 18.826803], [2.249914, 3.246529, 2.091867], [2.249914, 3.246529, 10.459335], [2.249914, 3.246529, 18.826803], [1.164442, 1.797795, 4.714651], [1.164442, 1.797795, 13.082119], [1.164442, 1.797795, 21.449587], [4.121942, 1.159705, 3.652817], [4.121942, 1.159705, 12.020285], [4.121942, 1.159705, 20.387753], [1.793058, 4.755295, 4.714651], [1.793058, 4.755295, 13.082119], [1.793058, 4.755295, 21.449587], [4.750558, 4.117205, 3.652817], [4.750558, 4.117205, 12.020285], [4.750558, 4.117205, 20.387753], [5.207414, 5.625971, 6.275601], [5.207414, 5.625971, 14.643069], [3.665086, 2.668471, 6.275601], [3.665086, 2.668471, 14.643069], [3.665086, 2.668471, 23.010537], [0.0, -0.0, 0.0], [0.0, -0.0, 8.367468], [0.0, -0.0, 16.734936], [2.9575, 2.9575, 8.367468], [2.9575, 2.9575, 16.734936], [0.0, -0.0, 4.183734], [0.0, -0.0, 12.551202], [0.0, -0.0, 20.91867], [2.9575, 2.9575, 4.183734], [2.9575, 2.9575, 12.551202], [2.9575, 2.9575, 20.91867], [3.028921, 5.651901, 2.091867], [3.028921, 5.651901, 10.459335], [3.028921, 5.651901, 18.826803], [5.843579, 2.694401, 2.091867], [5.843579, 2.694401, 10.459335], [5.843579, 2.694401, 18.826803], [2.886079, 0.263099, 6.275601], [2.886079, 0.263099, 14.643069], [0.071421, 3.220599, 6.275601], [0.071421, 3.220599, 14.643069], [0.071421, 3.220599, 23.010537], [1.161178, 1.799209, 24.554498], [1.161178, 1.799209, 33.191796], [1.161178, 1.799209, 41.829094], [4.118678, 1.158291, 25.785224], [4.118678, 1.158291, 34.422522], [4.118678, 1.158291, 43.05982], [4.118678, 1.158291, 0.615363], [1.796322, 4.756709, 24.554498], [1.796322, 4.756709, 33.191796], [1.796322, 4.756709, 41.829094], [4.753822, 4.115791, 25.785224], [4.753822, 4.115791, 34.422522], [4.753822, 4.115791, 43.05982], [4.753822, 4.115791, 0.615363], [0.756871, 0.329585, 27.329186], [0.756871, 0.329585, 35.966484], [0.756871, 0.329585, 44.603782], [2.200629, 3.287085, 27.329186], [2.200629, 3.287085, 35.966484], [2.200629, 3.287085, 44.603782], [1.161178, 1.799209, 30.103873], [1.161178, 1.799209, 38.741171], [1.161178, 1.799209, 47.378469], [4.118678, 1.158291, 28.873147], [4.118678, 1.158291, 37.510445], [4.118678, 1.158291, 46.147743], [1.796322, 4.756709, 30.103873], [1.796322, 4.756709, 38.741171], [1.796322, 4.756709, 47.378469], [4.753822, 4.115791, 28.873147], [4.753822, 4.115791, 37.510445], [4.753822, 4.115791, 46.147743], [5.158129, 5.585415, 23.010537], [5.158129, 5.585415, 31.647835], [5.158129, 5.585415, 40.285133], [5.158129, 5.585415, 48.922431], [3.714371, 2.627915, 31.647835], [3.714371, 2.627915, 40.285133], [3.714371, 2.627915, 48.922431], [0.0, 0.0, 25.169861], [0.0, 0.0, 33.807159], [0.0, 0.0, 42.444457], [2.9575, 2.9575, 25.169861], [2.9575, 2.9575, 33.807159], [2.9575, 2.9575, 42.444457], [2.9575, 2.9575, -0.0], [0.0, 0.0, 29.48851], [0.0, 0.0, 38.125808], [0.0, 0.0, 46.763106], [2.9575, 2.9575, 29.48851], [2.9575, 2.9575, 38.125808], [2.9575, 2.9575, 46.763106], [3.055539, 5.646227, 27.329186], [3.055539, 5.646227, 35.966484], [3.055539, 5.646227, 44.603782], [5.816961, 2.688727, 27.329186], [5.816961, 2.688727, 35.966484], [5.816961, 2.688727, 44.603782], [2.859461, 0.268773, 23.010537], [2.859461, 0.268773, 31.647835], [2.859461, 0.268773, 40.285133], [2.859461, 0.268773, 48.922431], [0.098039, 3.226273, 31.647835], [0.098039, 3.226273, 40.285133], [0.098039, 3.226273, 48.922431]]}, "structure_after_relaxing_A": {"symbols": ["O", "O", "O", "O", "O", "O", "O", "O", "O", "O", "O", "O", "O", "O", "O", "O", "O", "O", "O", "O", "O", "O", "O", "O", "O", "O", "O", "O", "O", "O", "O", "O", "O", "Lu", "Lu", "Lu", "Lu", "Lu", "Lu", "Lu", "Lu", "Lu", "Lu", "Lu", "La", "La", "La", "La", "La", "La", "La", "La", "La", "La", "La", "O", "O", "O", "O", "O", "O", "O", "O", "O", "O", "O", "O", "O", "O", "O", "O", "O", "O", "O", "O", "O", "O", "O", "O", "O", "O", "O", "O", "O", "O", "O", "O", "O", "O", "O", "O", "O", "O", "O", "Y", "Y", "Y", "Y", "Y", "Y", "Y", "Y", "Y", "Y", "Y", "Y", "Y", "La", "La", "La", "La", "La", "La", "La", "La", "La", "La", "La", "La", "La"], "cell": [[5.915, 0.0, 0.0], [0.0, 5.915, 0.0], [0.0, 0.0, 51.081756]], "positions": [[1.146732, 1.776605, 50.488847], [1.164442, 1.797795, 7.836551], [1.16174, 1.79906, 16.208146], [4.121942, 1.159705, 8.898385], [4.115887, 1.1518, 17.259646], [1.77155, 4.757277, 50.485593], [1.793058, 4.755295, 7.836551], [1.795737, 4.7565, 16.207852], [4.750558, 4.117205, 8.898385], [4.75655, 4.109428, 17.259736], [0.713005, 0.288658, 2.073976], [0.707586, 0.289029, 10.459335], [0.699132, 0.284542, 18.827162], [2.244277, 3.251907, 2.099733], [2.249914, 3.246529, 10.459335], [2.257975, 3.242879, 18.827029], [1.164948, 1.795294, 4.711211], [1.164442, 1.797795, 13.082119], [1.169793, 1.790747, 21.435226], [4.123692, 1.155697, 3.659294], [4.121942, 1.159705, 12.020285], [4.115634, 1.151506, 20.385457], [1.797271, 4.755573, 4.715245], [1.793058, 4.755295, 13.082119], [1.786043, 4.747364, 21.437039], [4.753952, 4.112191, 3.659556], [4.750558, 4.117205, 12.020285], [4.755422, 4.10971, 20.384052], [5.211931, 5.624491, 6.272886], [5.207414, 5.625971, 14.643069], [3.664855, 2.667043, 6.277498], [3.665086, 2.668471, 14.643069], [3.688738, 2.651031, 23.017093], [-0.011614, -0.008401, -0.037759], [0.0, 0.0, 8.367468], [-0.002631, -0.00217, 16.733966], [2.9575, 2.9575, 8.367468], [2.960253, 2.955165, 16.733926], [0.005599, -0.004727, 4.177514], [0.0, 0.0, 12.551202], [-0.01085, -0.002314, 20.921317], [2.958042, 2.955265, 4.185719], [2.9575, 2.9575, 12.551202], [2.968989, 2.954375, 20.921817], [3.032891, 5.647586, 2.102689], [3.028921, 5.651901, 10.459335], [3.020656, 5.648456, 18.822368], [5.846452, 2.683858, 2.098712], [5.843579, 2.694401, 10.459335], [5.852783, 2.691787, 18.822684], [2.889583, 0.262, 6.276484], [2.886079, 0.263099, 14.643069], [0.071223, 3.219902, 6.274369], [0.071421, 3.220599, 14.643069], [0.085562, 3.225334, 22.988803], [1.154642, 1.808355, 24.540044], [1.161178, 1.799209, 33.191796], [1.161554, 1.797256, 41.827667], [4.125732, 1.169798, 25.781766], [4.118678, 1.158291, 34.422522], [4.121438, 1.162292, 43.063313], [4.126882, 1.128732, 0.542083], [1.801065, 4.764933, 24.538666], [1.796322, 4.756709, 33.191796], [1.794025, 4.755845, 41.827765], [4.745109, 4.128128, 25.783313], [4.753822, 4.115791, 34.422522], [4.747658, 4.119917, 43.064709], [4.783638, 4.1079, 0.538018], [0.765115, 0.33701, 27.328765], [0.756871, 0.329585, 35.966484], [0.757608, 0.329433, 44.608026], [2.191754, 3.295096, 27.328954], [2.200629, 3.287085, 35.966484], [2.192276, 3.286922, 44.60201], [1.165831, 1.798382, 30.109437], [1.161178, 1.799209, 38.741171], [1.157172, 1.795679, 47.39128], [4.126812, 1.170527, 28.865075], [4.118678, 1.158291, 37.510445], [4.120426, 1.159923, 46.145152], [1.791603, 4.755843, 30.109556], [1.796322, 4.756709, 38.741171], [1.791543, 4.752312, 47.391815], [4.745579, 4.128116, 28.865115], [4.753822, 4.115791, 37.510445], [4.744245, 4.120003, 46.150336], [5.182878, 5.607647, 23.01704], [5.157451, 5.588086, 31.646764], [5.158129, 5.585415, 40.285133], [5.165652, 5.593277, 48.936036], [3.71506, 2.630626, 31.646704], [3.714371, 2.627915, 40.285133], [3.705474, 2.629041, 48.903892], [0.011997, 0.005364, 25.172573], [0.0, 0.0, 33.807159], [0.00018, -4e-06, 42.446453], [2.945807, 2.962133, 25.171882], [2.9575, 2.9575, 33.807159], [2.954686, 2.957631, 42.444809], [2.9684, 2.95008, -0.038487], [0.00285, 0.004799, 29.48664], [0.0, 0.0, 38.125808], [-0.000271, -0.001322, 46.768155], [2.954689, 2.962106, 29.486749], [2.9575, 2.9575, 38.125808], [2.947099, 2.95365, 46.758671], [3.065764, 5.651366, 27.32449], [3.055539, 5.646227, 35.966484], [3.057458, 5.645521, 44.604537], [5.807228, 2.694696, 27.324194], [5.816961, 2.688727, 35.966484], [5.808271, 2.687682, 44.607374], [2.873286, 0.266137, 22.989044], [2.858515, 0.270811, 31.648975], [2.859461, 0.268773, 40.285133], [2.857396, 0.259312, 48.936103], [0.099013, 3.228399, 31.648951], [0.098039, 3.226273, 40.285133], [0.089396, 3.221566, 48.939661]]}}, "run_times": ["r²SCAN relaxation of a strained layer in the DFT code, 4 runs (20 atoms): 60 to 96 s each on 16 vCPUs (AMD EPYC).", "r²SCAN bands and permittivity of a strained layer in the DFT code, 2 runs (20 atoms): 189 to 196 s each on 16 vCPUs (AMD EPYC, Intel Xeon).", "r²SCAN, HSE06, dielectric-dependent hybrid and spin–orbit levels of a strained layer in the DFT code, 2 runs (20 atoms): 180 to 389 s each on 16 vCPUs (AMD EPYC, Intel Xeon).", "r²SCAN relaxation of the superlattice (120 atoms): 595 s on 16 vCPUs (AMD EPYC)."]}